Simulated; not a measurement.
{"formula": "Ca3TaO6", "space_group": "R-3", "property": "surface energy and work function", "of": {"face": "(1 0 -1 1)", "terminations": ["CaO2, with Ta at 0.44 Å beneath it as cut", "O, with Ca at 0.27 Å beneath it as cut"]}, "method": {"name": "r²SCAN on a slab", "program": "dft", "known_error": "In our r²SCAN tests on four faces of Fe and Ni, work functions were 0.25 to 1.0 eV too low, and Fe's mean surface energy matched measurement; other magnets' are untested."}, "notes": ["Those differ slightly, which adds to the error of any difference between the runs, and can by itself fail a check.", "The slab was started in the crystal's magnetic order, and no other was tried at the face.", "The surface stress is rough: in our test on one face of a metal, it went from 0.8 to 1.9 N/m with the mesh and the thickness.", "The cut breaks 13.8 Ca–O (2.30 to 2.45 Å) and 2.3 Ta–O (1.99 Å) bonds per nm², for the two new faces together.", "The slab's two sides differ, so its energy and stress are their means, and any pair of numbers is in the order of the terminations.", "The slab is bare and stoichiometric. A learned potential (PET-OMat) chose its cut and starting positions, from which r²SCAN relaxed it, with its middle held. A reconstruction may have been missed, and no other thickness was tried.", "The values leave out spin–orbit coupling.", "The remaining notes are on the crystal's structure and ground state.", "r²SCAN can give a metal moments that are too large, or that the real one lacks, and can choose the wrong order."], "caution": "The crystal's structure or ground state is in some doubt; see the notes after the results.", "structure": {"cell": {"a": 9.479, "c": 11.057}, "sites": [["Ca", "18f", 0.0396, 0.2688, 0.206], ["Ta", "3a", 0, 0, 0], ["Ta", "3b", 0, 0, 0.5], ["O", "18f", 0.0259, 0.179, 0.892], ["O", "18f", 0.0284, 0.1905, 0.4038]], "relaxed_in": "r²SCAN", "starting_structure": "a calculated one from the Alexandria database", "slab": {"atoms": 40, "thickness_A": 13.2, "surface_cell": {"a": 6.6, "b": 6.6, "gamma": 91.8}}}, "values": {"mean_surface_energy_J_per_m2": 0.81, "work_function_eV": [4.99, 5.26], "mean_tensile_surface_stress_averaged_over_directions_N_per_m": 0.0, "outer_atoms_move_out_from_slab_middle_A": [{"O": {"least": -0.14, "greatest": 0.52}, "Ca": -0.12}, {"O": -0.35}]}, "ground_state": {"method": "r²SCAN", "program": "dft", "energy_above_hull_meV_per_atom": 93, "magnetic_order": "ferromagnetic", "kind_of_order_is_decided_in_this_method": false}, "notes_on_the_results": {"notes": ["Another cut of this face gives 0.89 J/m², as the mean of its two sides.", "The remaining notes are on the crystal's structure and ground state.", "The magnetic order is undecided, since the lowest states are too close to rank with confidence.", "The crystal's carriers and moments are those of holes in its anions' p bands. A functional without exact exchange spreads such holes too far, and so can a hybrid on the same symmetric structure. A real crystal would probably trap them, on single anions or in bonds between two, and not be a magnetic metal."]}, "run_times": {"this_property": ["The learned potential PET-OMat, first guess at the structure, which DFT may not use (20 atoms): 17 s on 4 vCPUs (AMD EPYC).", "The learned potential PET-OMat, screening and relaxations of candidate slabs, 4 runs: from 76 s (at most 96 atoms, 1 face) to 5.7 min (at most 96 atoms, 12 faces) on 16 vCPUs, summing to 13 min.", "r²SCAN relaxation in a fixed cell (80 atoms, 18 k-points, spin-polarised, cell with vacuum, 9 steps): 21 s on one H100 GPU.", "r²SCAN single point, 3 runs (spin-polarised): from 1.9 min (20 atoms, 792 k-points) to 12 min (80 atoms, 36 k-points, cell with vacuum) on 16 vCPUs (AMD EPYC), summing to 24 min.", "r²SCAN relaxation in a fixed cell (80 atoms, 18 k-points, spin-polarised, cell with vacuum, 18 steps): 2.5 h on 16 vCPUs (AMD EPYC).", "r²SCAN relaxation in a fixed cell, 3 runs (spin-polarised, cell with vacuum): from 5.0 min (40 atoms, 36 k-points, 10 steps) to 8.1 min (40 atoms, 36 k-points, 15 steps) on 16 vCPUs (AMD EPYC), summing to 21 min.", "r²SCAN single point, 5 runs (spin-polarised): from 1.7 min (20 atoms, 756 k-points) to 6.2 min (40 atoms, 81 k-points, cell with vacuum) on 16 vCPUs (AMD EPYC), summing to 20 min.", "Together these used 62 vCPU-hours and 21 s of an H100.", "These runs were for 5 cuts of its faces together."]}}